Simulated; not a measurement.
{"formula": "Hg2CdS3", "space_group": "Cc", "property": "Raman spectrum", "method": {"name": "harmonic modes at Γ, from force constants by displacements in r²SCAN+rVV10, and Born charges and Raman tensors by perturbation theory in r²SCAN, with Placzek's formula for a powder's areas at 532 nm and 300 K, off resonance", "program": "The DFT code, with our own scripts for the modes, their symmetries and their areas", "known_error": "In our tests on 40 insulators, half of 110 measured Raman lines were met within 1.4%, and nine in ten within 7%."}, "notes": ["Strongest means of largest area. Widths aren't calculated, and a narrow line may stand taller.", "Only a few kinds of bond are examined in naming a mode's motion, so it may also stretch others.", "Polar modes are given at their transverse frequencies, with only the Raman area that is scattered within about 15 cm⁻¹ of those. Their longitudinal and oblique waves scatter at other frequencies, and are left out of the lines, the total and the shares.", "Stability away from Γ wasn't calculated.", "The values leave out spin–orbit coupling."], "caution": "Some of these results are doubtful; see the notes after them.", "values": {"lines_allowed_by_symmetry": 33, "strongest_line_cm-1": null, "strongest_line_percent_of_area": null, "strongest_line_efficiency_1e-9_per_cm_per_sr": null, "total_efficiency_1e-9_per_cm_per_sr": null, "lines": [{"frequency_cm-1": 19, "symmetry": "A″", "area_percent_of_strongest": null, "kinetic_energy_and_motion": "Hg 90%"}, {"frequency_cm-1": 21, "symmetry": "A′", "area_percent_of_strongest": null, "kinetic_energy_and_motion": "Hg 84%"}, {"frequency_cm-1": 22, "symmetry": "A′", "area_percent_of_strongest": null, "kinetic_energy_and_motion": "Hg 89%"}, {"frequency_cm-1": 26, "symmetry": "A″", "area_percent_of_strongest": null, "kinetic_energy_and_motion": "Hg 88%"}, {"frequency_cm-1": 32, "symmetry": "A″", "area_percent_of_strongest": null, "kinetic_energy_and_motion": "Hg 69%, Cd 23%"}, {"frequency_cm-1": 33, "symmetry": "A′", "area_percent_of_strongest": null, "kinetic_energy_and_motion": "Hg 60%, Cd 31%"}, {"frequency_cm-1": 40, "symmetry": "A′", "area_percent_of_strongest": null, "kinetic_energy_and_motion": "Hg 71%, Cd 22%"}, {"frequency_cm-1": 43, "symmetry": "A″", "area_percent_of_strongest": null, "kinetic_energy_and_motion": "Hg 61%, Cd 31%"}, {"frequency_cm-1": 47, "symmetry": "A″", "area_percent_of_strongest": null, "kinetic_energy_and_motion": "Hg 51%, Cd 40%"}, {"frequency_cm-1": 52, "symmetry": "A′", "area_percent_of_strongest": null, "kinetic_energy_and_motion": "Cd 58%, Hg 32%"}, {"frequency_cm-1": 98, "symmetry": "A″", "area_percent_of_strongest": null, "kinetic_energy_and_motion": "Hg 71%, Cd 25%"}, {"frequency_cm-1": 103, "symmetry": "A′", "area_percent_of_strongest": null, "kinetic_energy_and_motion": "Hg 58%, Cd 38%"}, {"frequency_cm-1": 104, "symmetry": "A″", "area_percent_of_strongest": null, "kinetic_energy_and_motion": "Hg 54%, Cd 42%"}, {"frequency_cm-1": 108, "symmetry": "A′", "area_percent_of_strongest": null, "kinetic_energy_and_motion": "Cd 52%, Hg 44%"}, {"frequency_cm-1": 118, "symmetry": "A″", "area_percent_of_strongest": null, "kinetic_energy_and_motion": "Cd 70%, Hg 25%"}, {"frequency_cm-1": 190, "symmetry": "A′", "area_percent_of_strongest": null, "kinetic_energy_and_motion": "S 84%; stretches Hg–S"}, {"frequency_cm-1": 192, "symmetry": "A″", "area_percent_of_strongest": null, "kinetic_energy_and_motion": "S 82%; stretches Hg–S"}, {"frequency_cm-1": 193, "symmetry": "A′", "area_percent_of_strongest": null, "kinetic_energy_and_motion": "S 81%; stretches Hg–S"}, {"frequency_cm-1": 228, "symmetry": "A″", "area_percent_of_strongest": null, "kinetic_energy_and_motion": "S 90%; stretches Hg–S"}, {"frequency_cm-1": 229, "symmetry": "A′", "area_percent_of_strongest": null, "kinetic_energy_and_motion": "S 89%; stretches Hg–S"}, {"frequency_cm-1": 245, "symmetry": "A′", "area_percent_of_strongest": null, "kinetic_energy_and_motion": "S 93%; stretches Hg–S"}, {"frequency_cm-1": 251, "symmetry": "A″", "area_percent_of_strongest": null, "kinetic_energy_and_motion": "S 92%; stretches Hg–S"}, {"frequency_cm-1": 259, "symmetry": "A″", "area_percent_of_strongest": null, "kinetic_energy_and_motion": "S 89%; stretches Cd–S and Hg–S"}, {"frequency_cm-1": 261, "symmetry": "A′", "area_percent_of_strongest": null, "kinetic_energy_and_motion": "S 93%; stretches Hg–S and Cd–S"}, {"frequency_cm-1": 266, "symmetry": "A″", "area_percent_of_strongest": null, "kinetic_energy_and_motion": "S 97%; stretches Hg–S"}, {"frequency_cm-1": 270, "symmetry": "A′", "area_percent_of_strongest": null, "kinetic_energy_and_motion": "S 96%; stretches Hg–S"}, {"frequency_cm-1": 275, "symmetry": "A″", "area_percent_of_strongest": null, "kinetic_energy_and_motion": "S 98%"}, {"frequency_cm-1": 275, "symmetry": "A′", "area_percent_of_strongest": null, "kinetic_energy_and_motion": "S 96%; stretches Cd–S and Hg–S"}, {"frequency_cm-1": 287, "symmetry": "A″", "area_percent_of_strongest": null, "kinetic_energy_and_motion": "S 94%; stretches Hg–S"}, {"frequency_cm-1": 288, "symmetry": "A′", "area_percent_of_strongest": null, "kinetic_energy_and_motion": "S 93%; stretches Cd–S and Hg–S"}, {"frequency_cm-1": 289, "symmetry": "A′", "area_percent_of_strongest": null, "kinetic_energy_and_motion": "S 94%; stretches Cd–S and Hg–S"}, {"frequency_cm-1": 289, "symmetry": "A″", "area_percent_of_strongest": null, "kinetic_energy_and_motion": "S 93%; stretches Hg–S and Cd–S"}, {"frequency_cm-1": 296, "symmetry": "A″", "area_percent_of_strongest": null, "kinetic_energy_and_motion": "S 98%; stretches Hg–S and Cd–S"}], "optical_modes_by_where_symmetry_allows_them": {"Raman and infrared": "16A′ + 17A″"}, "mean_electronic_permittivity": 8.57}, "structure": {"cell": {"a": 7.2, "b": 12.468, "c": 7.207, "beta": 109.52}, "sites": [["Hg", "4a", 0.0004, 0.0831, -0.0008], ["Hg", "4a", 0, 0.2507, 0.5], ["Cd", "4a", 0.4993, 0.0834, 0.4988], ["S", "4a", 0.3727, 0.4163, 0.1234], ["S", "4a", 0.3766, 0.0818, 0.1264], ["S", "4a", 0.3762, 0.249, 0.624]], "relaxed_in": "r²SCAN+rVV10", "starting_structure": "a calculated one from the Alexandria database"}, "ground_state": {"method": "r²SCAN+rVV10", "program": "dft", "energy_above_hull_meV_per_atom": 32, "magnetic_order": "none"}, "notes_on_the_results": {"notes": ["In r²SCAN+rVV10 the least direct gap is only 0.33 eV, under our limit of 0.7 eV, below which a response of third order depends strongly on the gap, and may not be converged. So the lines' areas are unsettled, and nothing that rests on them counts as a value.", "Its lines under 50 cm⁻¹ aren't counted among the strongest, in the shares or in the efficiencies. They lie close to the laser's own line, and their areas go nearly as the inverse square of an unsure frequency. As calculated, and in percent of the strongest line above 50 cm⁻¹, those areas are under 1 at 19, 2 at 21, 29 at 22, 6 at 26, 19 at 32, 123 at 33, 91 at 40, under 1 at 43 and 63 at 47 cm⁻¹.", "By the unsettled areas, the line of largest area above 50 cm⁻¹, at 193 cm⁻¹ and of symmetry A′, has an efficiency of 1715 × 10⁻⁹ per cm and steradian, and 21% of the area of all the transverse lines above 50 cm⁻¹. Together, they have 7980 × 10⁻⁹ per cm and steradian.", "The line at 190 cm⁻¹ is 96% as strong as the strongest, so a small error could make them change places.", "A spectrum might not resolve the strongest and the line at 192.3 cm⁻¹. As one line, they would have an efficiency of 3328 × 10⁻⁹ per cm and steradian, but only vibrations that symmetry makes equal count as one line here.", "In the vibration at 193 cm⁻¹, with the largest move of an atom taken as 0.1 Å, the first-order changes of length include −0.04 to +0.09 Å for Cd–S (2.53 Å long) and −0.05 to +0.11 Å for Hg–S (2.55 Å long).", "For the three strongest lines above 50 cm⁻¹ by the unsettled areas, the sites with at least 15% of the kinetic energy are: S3 (37%), S2 (27%) and S1 (17%) in the A′ line at 193 cm⁻¹; S1 (38%) and S3 (36%) in the A′ line at 190 cm⁻¹; S1 (37%), S3 (24%) and S2 (20%) in the A″ line at 192 cm⁻¹. An element's sites are numbered in the structure's order.", "With a least direct gap of only 0.33 eV in r²SCAN+rVV10, the Raman strengths are rough, and in our test a gap of 1.2 eV gave ZnO the wrong strongest line. They grow fast as a gap narrows, so any error in the gap shows in them, and a laser of 2.33 eV that is near the real gap, or above it, gives other strengths, by resonance.", "The lowest frequency is too near zero to tell whether the crystal would distort, since for such a vibration a real one under 20 cm⁻¹ can't be told from an imaginary one.", "The remaining notes are on the crystal's structure and ground state.", "In r²SCAN+rVV10, a gap as narrow as this crystal's is often half the real one, or less."]}, "run_times": {"this_property": ["r²SCAN+rVV10 finite-difference Γ-point phonons with their ground state (12 atoms, 135 k-points): 4.9 min on 16 vCPUs (AMD EPYC).", "r²SCAN DFPT permittivity and Born charges with their ground state (12 atoms, 135 k-points, further k-points of its own for the field's response): 2.2 min on 16 vCPUs (AMD EPYC).", "r²SCAN DFPT Raman tensors and χ⁽²⁾ with their ground state (12 atoms, 4×4×4 k-mesh, 8×8×8 k-mesh for the density and further k-points of its own for the field's response): 26 min on 16 vCPUs (AMD EPYC).", "Together these used 8.7 vCPU-hours."]}}